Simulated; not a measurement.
{"formula": "C10H22N2O4Zn", "space_group": "C2/c", "property": "effective masses", "method": {"name": "r²SCAN+rVV10 without spin–orbit coupling or phonons, as the bare bands' conductivity masses, averaged over each edge's carriers at 300 K", "program": "The DFT code and BoltzTraP2 26.3.1"}, "notes": ["A carrier's mass is the harmonic mean over directions.", "The distance to the next band is the least at one k-point, among the states within 0.1 eV of the edge.", "A density-of-states mass gives the effective density of states at 300 K, and can lie under the conductivity mass where a band isn't parabolic.", "Values are capped at 50 mₑ. A heavier mass is only rough, and the interpolation's noise can make it far too light.", "Coordinates of k are in the reciprocal axes of the conventional cell.", "The remaining notes are on the crystal's structure and ground state.", "In a crystal of molecules, the gap in r²SCAN+rVV10 was typically 35 to 45% narrower than by G₀W₀ in our tests."], "caution": "Some of these results are doubtful; see the notes after them.", "structure": {"cell": {"a": 14.805, "b": 7.161, "c": 11.991, "beta": 96.73}, "sites": [["N", "8f", 0.0908, 0.0364, 0.2175], ["H", "8f", -0.0032, 0.2063, 0.1215], ["H", "8f", 0.0751, 0.3329, 0.2148], ["H", "8f", 0.0757, 0.0119, 0.5439], ["H", "8f", 0.0849, 0.4233, 0.523], ["H", "8f", 0.1374, 0.0827, 0.3884], ["H", "8f", 0.1654, 0.1375, 0.6225], ["H", "8f", 0.17, 0.4092, 0.0538], ["H", "8f", 0.1787, 0.1046, 0.0955], ["H", "8f", 0.1913, 0.3995, 0.4663], ["H", "8f", 0.2036, 0.0734, 0.817], ["H", "8f", 0.2105, 0.1707, 0.2922], ["Zn", "4e", 0, 0.8224, 0.25], ["C", "8f", 0.0332, 0.2064, 0.2062], ["C", "8f", 0.1021, 0.3899, 0.8871], ["C", "8f", 0.1301, 0.0038, 0.6132], ["C", "8f", 0.1397, 0.5029, 0.9879], ["C", "8f", 0.165, 0.0563, 0.3096], ["O", "8f", 0.0343, 0.2826, 0.9004], ["O", "8f", 0.1347, 0.3999, 0.7962]], "relaxed_in": "r²SCAN+rVV10", "starting_structure": "a measured one from the Crystallography Open Database"}, "values": {"electron_mass_mₑ": 22, "electron_masses_by_direction_mₑ": {"along b": 14, "at 4° from the normal to the ab plane": 20, "at 4° from a": "over 50"}, "electron_density_of_states_mass_mₑ": 16, "effective_density_of_conduction_states_at_300_K_per_cm3": 1.5e+21, "conduction_bottom_at": "near k = (0.6, 0.47, 0.27)", "distance_to_the_next_conduction_band_eV": 0.0, "hole_mass_mₑ": 17, "hole_masses_by_direction_mₑ": {"along b": 9.9, "at 2° from a": 16, "at 2° from the normal to the ab plane": "over 50"}, "hole_density_of_states_mass_mₑ": 17, "effective_density_of_valence_states_at_300_K_per_cm3": 1.8e+21, "valence_top_at": "zone-boundary point k = (0.5, 0.5, 0)", "distance_to_the_next_valence_band_eV": 0.0}, "ground_state": {"method": "r²SCAN+rVV10", "program": "dft", "energy_above_hull_meV_per_atom": 107, "magnetic_order": "none"}, "notes_on_the_results": {"notes": ["Electrons, whose edge lies at a point near k = (0.6, 0.47, 0.27): 13.6 mₑ along b, 20.1 at 4° from the normal to the ab plane and 76 at 4° from a, with a harmonic mean of 22.0. Their density-of-states mass, with all bands and valleys, is 15.6 mₑ. At the edge's own wavevector, the next band lies 0.05 eV higher. Among the states within 0.1 eV of the edge, that vertical distance falls to zero.", "The valence band comes within 0.02 eV of its top at a point near k = (0.6, 0.47, 0.27) too.", "Holes, whose edge lies at the zone-boundary point k = (0.5, 0.5, 0): 9.86 mₑ along b, 16.1 at 2° from a and 79 at 2° from the normal to the ab plane, with a harmonic mean of 17.0. Their band comes within 0.02 eV of that edge at a point near k = (0.6, 0.47, 0.27), where the gap counts as direct. Their density-of-states mass, with all bands and valleys, is 17.2 mₑ. At the edge's own wavevector, the next band lies 0.01 eV lower. Among the states within 0.1 eV of the edge, that vertical distance falls to zero.", "HSE06 puts the conduction bottom at Γ, so the electrons' masses may differ from these.", "The remaining notes are on the crystal's structure and ground state.", "Its volume ends 8% smaller than in the measured structure from which it began. The calculation leaves out thermal and zero-point expansion."], "on_the_method": {"known_error": "We have no test on crystals of molecules or on bands as narrow as its electrons' and holes', whose masses depend strongly on the functional, and whose real carriers often hop as small polarons."}}, "run_times": {"this_property": ["r²SCAN+rVV10 single point with band energies, 6 runs (78 atoms, 16 k-points): from 11 s (bands at 2 k-points) to 2.4 min (bands at 320 k-points) on 16 vCPUs, summing to 5.8 min.", "BoltzTraP2, band interpolation and Boltzmann transport (78 atoms, 12 bands, 148 irreducible k-points): 5 s on 4 vCPUs (AMD EPYC).", "Together these used 93 vCPU-minutes."]}}